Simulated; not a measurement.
{"formula": "Mg3Sb2", "space_group": "P-3m1", "property": "the cohesive energy, and the share of it that comes from correlation", "method": {"name": "AFQMC on cohesion, starting from the crystal as relaxed in r²SCAN+rVV10", "program": "Our DFT code; VASP 6.6.1", "as_run": ["Our DFT code calculated the energy by auxiliary-field quantum Monte Carlo (AFQMC) for the structure that r²SCAN+rVV10 relaxed, in a supercell of 15 atoms at one k-point, with a basis made from PBEsol's orbitals. VASP carried it to the infinite crystal by the random-phase approximation (RPA) on Hartree–Fock orbitals."], "by_quantity": ["cohesive energy: AFQMC"], "in_general": "Auxiliary-field quantum Monte Carlo (AFQMC), without a constraint, in a supercell of up to 168 electrons, carried to the infinite crystal by Hartree–Fock and the random-phase approximation (RPA). It leaves out vibrations and spin–orbit coupling. Our DFT code does the random walk, with harder atomic datasets than a ground state's, at their own cutoff. VASP gives Hartree–Fock and the RPA. Our own scripts choose the supercells, extrapolate in the basis and the k-mesh, and add the parts.", "caveats": ["The error is judged from tests against measurements, the walk's noise and the supercell's shape."]}, "notes": ["Our DFT code calculated the energy by auxiliary-field quantum Monte Carlo (AFQMC) for the structure that r²SCAN+rVV10 relaxed, in a supercell of 15 atoms at one k-point, with a basis made from PBEsol's orbitals. VASP carried it to the infinite crystal by the random-phase approximation (RPA) on Hartree–Fock orbitals.", "The error is judged from tests against measurements, the walk's noise and the supercell's shape. Much of it cancels between two forms of one formula, whose corrections have differed by about 0.02 eV per atom in our runs. The walk had 156 orbitals, and was carried to a complete basis by walking with more for each electron in a cell of 5 atoms."], "caution": "Some of these results are doubtful; see the notes after them.", "values": {"cohesive_energy_by_AFQMC_in_eV_per_atom": 2.61, "correction_by_AFQMC_to_the_cohesive_energy_in_eV_per_atom": -0.08, "share_of_the_cohesive_energy_that_comes_from_correlation_in_%": 51}, "structure": {"cell": {"a": 4.554, "c": 7.216}, "sites": [["Mg", "1a", 0, 0, 0], ["Mg", "2d", "1/3", "2/3", 0.3666], ["Sb", "2d", "1/3", "2/3", 0.7721]], "relaxed_in": "r²SCAN+rVV10", "starting_structure": "a measured one from the Crystallography Open Database"}, "notes_on_the_results": {"notes": ["Cohesive energy by AFQMC: 2.61 ± 0.08 eV per atom, from free atoms that are calculated in the same way, without zero-point motion.", "r²SCAN+rVV10 itself gives 2.69 eV per atom, so the correction by AFQMC is −0.08 ± 0.08.", "That correction is no more than its error, so it doesn't settle whether the two methods disagree.", "On the same structure, Hartree–Fock gives 1.27 eV per atom, and with the RPA's correlation on its orbitals it gives 2.31. The walk adds 0.30 to that, since the RPA overstates the free atoms' correlation more than the crystal's. So correlation gives 51 ± 1% of the cohesive energy."], "on_the_method": {"uncertainty_of_the_calculation": {"cohesive energy": "0.08 eV per atom"}}}, "run_times": {"this_calculation": ["Our DFT code, PBEsol ground state (5 atoms, 32 k-points): 1 s on 4 vCPUs (AMD EPYC).", "Our DFT code, free-projection AFQMC energy with its PBEsol orbitals, 4 runs (1 k-point): from 16 s (5 atoms, 16 correlated electrons, 52 orbitals, statistical error of 0.7 meV per atom) to 8.0 min (15 atoms, 48 correlated electrons, 156 orbitals, statistical error of 0.6 meV per atom) on 16 vCPUs (AMD EPYC), summing to 14 min."]}}